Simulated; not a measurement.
{"conductor": "Al3Sc (L12)", "boundary": "Σ5 (210)[001] symmetric tilt boundary", "disorientation_deg": 36.9, "guest": "Si in place of Al", "series": ["The resistance that guests add to the Σ5 (210)[001] symmetric tilt boundary of Al3Sc (L12)", "The resistance that Si adds to conductors' grain boundaries"], "method": "Landauer transmission at zero bias between two semi-infinite perfect crystals, from plane-wave PAW DFT in our DFT code, in r²SCAN, PBEsol and LAK (the meta-GGA of Lebeda, Aschebrock and Kümmel), all on one structure. The junction's potential comes from a slab of 106 atoms, with about 15 Å or more of each crystal, k-points that span 38 Å or more, a Gaussian smearing of 0.1 eV and no search for lower electronic states. Each crystal's potential comes from a bulk run of its own. The plane waves fade out smoothly around 330 eV in r²SCAN, 300 eV in PBEsol and 570 eV in LAK. The conductance per area, G, is averaged over the electrons' energies at 300 K, with the atoms at rest, and is summed over 1,073 inequivalent k-points in r²SCAN, which the program refined. With G₁ and G₂ the perfect crystals' ballistic conductances, the specific resistance is 1/G − (1/G₁ + 1/G₂)/2, a formula that takes the arriving electrons' directions to be randomised. 1 fΩ m² is 10⁻¹⁵ Ω m². Those sizes and methods are of the cell with 2.68 guests per nm². The clean boundary has the same cutoffs, in its own repeat.", "structure_found_by": "The clean boundary is flat, ordered and at 0 K. 1,721 trials on interatomic potentials, ranked by the learned potential PET-MAD, proposed its forms, at the crystal's own composition. r²SCAN relaxed the best in a periodic bicrystal, whose boundaries are about 13 Å apart, and this is the lowest that ended soundly, or the simplest that ties with it. It was then set between two perfect crystals at r²SCAN's lattice, which were held at the offset of that bicrystal's grains, and r²SCAN relaxed the 20 Å between them again, in a slab with about 7 Å or more of each. At 0.89 guests per nm², a learned potential proposed the guest's sites, r²SCAN relaxed 6 of them, and the lowest sound one was taken. Each denser cell starts from that site in a smaller repeat, with no new search, so it needn't be the lowest form at its coverage, and whether it would form wasn't calculated. Every cell was relaxed as a bicrystal with guests at one of its two boundaries, whose grains could part and slide, and then between perfect crystals as the clean one was. The guests are an ordered array, and not a random one. The dilute guest had no moment over 0.1 μB, so no cell has spin.", "tests": "On 15 ordered grain boundaries in 11 conductors, 25 Å of each crystal in the slab changed the resistance by at most 0.5%. Relaxing a region about 10 Å thicker around each of those boundaries changed its resistance by at most 2%. As a second code, SIESTA with TBtrans repeated 200 of our smaller ordered boundaries in PBEsol, on the same structures and by the same formula. Of those, 95 had a guest, and 183 were drawn at random. It gave no result on 2 more. Our DFT code's whole resistance differed from SIESTA's by a median 1.3%, and by at most 20%. In seven null tests, in which the guest was the host's own atom in a shaken supercell, the resistance came within 1.5% of the clean boundary's, and our margin for a real change is twice that. Without the refined run, what the guests add in the main method moved by a median 0.2% of the clean boundary's resistance, and by at most 3%, in 51 cells of 19 cases. A null test at copper's coherent twin was then 3.6% off, so without that run the margin is 7% at a boundary that reflects under a tenth.", "lab_check": "We found no usable measurement of what a known amount of an impurity adds to a boundary's resistance. On elemental metals' clean boundaries this method missed its lab check, as in earlier studies, since real polycrystals resisted up to several times as much.", "the_dilute_site": {"about": "In r²SCAN, PBEsol and RPBE, on r²SCAN's structures, scaled to each method's lattice, at a fixed length and at 0 K. A negative energy favours the boundary over the guest's lowest such site in the bulk. In 20 tests, twice the area moved such an energy by about 0.04 eV on average (3 to 6% of the mean size), and by 0.2 eV at most. The lab check above isn't of these energies.", "sort": "in place of Al", "distance_from_the_boundary's_plane_A": 2.29, "segregation_energy_eV": {"r²SCAN": -0.52, "PBEsol": -0.46, "RPBE": -0.47}}, "by_coverage": [{"guests_per_nm2": 0.89, "guests'_spacing_along_their_rows_and_between_those_A": [9.1, 12.3], "doubts": ["Some of these results are doubtful; see the notes after them."], "results": {"r²SCAN": {"specific_resistance_fOhm_m2": 1.61, "conductance_per_fOhm_m2": 0.2984, "perfect_crystal's_ballistic_conductance_per_fOhm_m2": 0.576, "percent_of_channels_reflected": 48.2, "program's_estimate_of_the_k_sum's_error_in_the_conductance_percent": 0.7}, "PBEsol": {"specific_resistance_fOhm_m2": 1.55, "conductance_per_fOhm_m2": 0.3053, "perfect_crystal's_ballistic_conductance_per_fOhm_m2": 0.579, "percent_of_channels_reflected": 47.3, "program's_estimate_of_the_k_sum's_error_in_the_conductance_percent": 0.7}, "LAK": {"specific_resistance_fOhm_m2": 1.64, "conductance_per_fOhm_m2": 0.296, "perfect_crystal's_ballistic_conductance_per_fOhm_m2": 0.574, "percent_of_channels_reflected": 48.5, "program's_estimate_of_the_k_sum's_error_in_the_conductance_percent": 0.7}}, "clean_boundary's_specific_resistance_fOhm_m2": {"r²SCAN": 1.54, "PBEsol": 1.48, "LAK": 1.56}, "added_resistance_fOhm_m2": {"r²SCAN": 0.08, "PBEsol": 0.07, "LAK": 0.08}, "added_as_percent_of_the_clean": {"r²SCAN": 5, "PBEsol": 5, "LAK": 5}, "agreement": "All 3 methods with a value have it raise the resistance, by 5%.", "in_r²SCAN": {"guest's_neighbours_within_1.25_times_its_shortest_bonds_A": {"Al": [2.53, 2.65, 2.68, 2.68, 2.7], "Sc": [2.82, 2.83, 2.83, 2.83]}, "widening_over_the_clean_boundary_A": -0.04, "grains'_slide_from_the_start_A": 0.01, "largest_change_in_a_distance_under_3.5_A_from_the_start_A": 0.02, "guest's_Bader_charge_e": "left out, as the program doubted its basins"}, "notes_on_the_results": {"doubts": ["In r²SCAN and PBEsol and LAK this cell or the clean one lacks the second, refined self-consistent run, so their difference is less sure."]}}, {"guests_per_nm2": 2.68, "guests'_spacing_along_their_rows_and_between_those_A": [4.1, 9.1], "doubts": ["Some of these results are doubtful; see the notes after them."], "results": {"r²SCAN": {"specific_resistance_fOhm_m2": 1.77, "conductance_per_fOhm_m2": 0.2847, "perfect_crystal's_ballistic_conductance_per_fOhm_m2": 0.576, "percent_of_channels_reflected": 50.5, "program's_estimate_of_the_k_sum's_error_in_the_conductance_percent": 0.7}, "PBEsol": {"specific_resistance_fOhm_m2": 1.69, "conductance_per_fOhm_m2": 0.2924, "perfect_crystal's_ballistic_conductance_per_fOhm_m2": 0.579, "percent_of_channels_reflected": 49.5, "program's_estimate_of_the_k_sum's_error_in_the_conductance_percent": 0.6}, "LAK": {"specific_resistance_fOhm_m2": 1.79, "conductance_per_fOhm_m2": 0.283, "perfect_crystal's_ballistic_conductance_per_fOhm_m2": 0.574, "percent_of_channels_reflected": 50.7, "program's_estimate_of_the_k_sum's_error_in_the_conductance_percent": 0.6}}, "clean_boundary's_specific_resistance_fOhm_m2": {"r²SCAN": 1.54, "PBEsol": 1.48, "LAK": 1.56}, "added_resistance_fOhm_m2": {"r²SCAN": 0.24, "PBEsol": 0.21, "LAK": 0.23}, "added_as_percent_of_the_clean": {"r²SCAN": 16, "PBEsol": 14, "LAK": 15}, "agreement": "All 3 methods with a value have it raise the resistance, by 14% to 16%.", "in_r²SCAN": {"guest's_neighbours_within_1.25_times_its_shortest_bonds_A": {"Al": [2.52, 2.63, 2.65, 2.69, 2.69], "Sc": [2.81, 2.81, 2.83, 2.83]}, "widening_over_the_clean_boundary_A": -0.12, "grains'_slide_from_the_start_A": 0.03, "largest_change_in_a_distance_under_3.5_A_from_the_start_A": 0.12, "guest's_Bader_charge_e": "left out, as the program doubted its basins"}, "notes_on_the_results": {"doubts": ["In r²SCAN and PBEsol and LAK this cell or the clean one lacks the second, refined self-consistent run, so their difference is less sure."]}}], "the_boundary": {"about": "In r²SCAN, for the clean boundary in the periodic bicrystal. A bond joins unlike atoms within 3.61 Å. An atom is disturbed if its neighbours lie, as a root mean square, over a tenth of the shortest bond from their places in either grain.", "lattice_constants_A": [4.087, 4.087, 4.087], "energy_J_m2": 0.9, "excess_volume_A3_per_A2": 0.41, "repeat's_area_A2": 37.3, "the_boundary's_plane_is": "a glide plane", "disturbed_atoms_per_nm2": 26.8, "net_bonds_missing_per_nm2": 0.0, "shortest_distances_A": {"bicrystal": {"Al–Al": 2.56, "Al–Sc": 2.85, "Sc–Sc": 4.0}, "bulk": {"Al–Al": 2.89, "Al–Sc": 2.89, "Sc–Sc": 4.09}}}, "structure_at_2.68_guests_per_nm2": {"guest's_place_among_the_atoms_between_counted_from_0": 16, "repeat_in_the_plane_A": [[4.0866, 0.0, 0.0], [0.0, 9.1379, 0.0]], "lower_crystal": {"fills_the_heights_below_A": 3.404, "vectors_A": [[4.0866, 0.0, 0.0], [0.0, 9.1379, 0.0], [0.0, -3.6552, 1.8276]], "atoms_A": [["Sc", 0.0, 1.37, 4.775], ["Al", 2.043, -0.458, 5.689], ["Al", 2.043, 2.284, 6.603], ["Al", 0.0, 0.456, 7.516]]}, "atoms_between_A": [["Al", 0.0, 7.767, 3.861], ["Al", 2.043, 3.196, 3.873], ["Al", 2.043, 5.937, 4.775], ["Sc", 0.0, 1.37, 4.789], ["Al", 0.0, 4.114, 5.697], ["Al", 2.043, 8.681, 5.685], ["Sc", 0.0, 6.852, 6.601], ["Al", 2.043, 2.287, 6.613], ["Al", 2.043, 5.025, 7.522], ["Al", 0.0, 0.441, 7.558], ["Al", 2.043, 7.773, 8.414], ["Sc", 0.0, 3.201, 8.44], ["Al", 0.0, 5.911, 9.301], ["Al", 2.043, 1.365, 9.335], ["Al", 2.043, 4.155, 10.282], ["Sc", 0.0, 8.623, 10.361], ["Si", 2.043, 6.727, 10.844], ["Al", 0.0, 2.398, 11.248], ["Al", 2.044, 0.748, 11.943], ["Sc", 0.0, 5.386, 12.233], ["Al", 2.043, 3.162, 12.93], ["Al", 2.043, 7.659, 13.188], ["Sc", 0.0, 0.633, 14.014], ["Al", 2.043, 5.243, 14.364], ["Al", 0.0, 6.927, 14.999], ["Al", 2.043, 2.221, 15.349], ["Al", 2.043, 8.697, 15.941], ["Sc", 0.0, 4.138, 16.015], ["Al", 0.0, 1.375, 16.92], ["Al", 2.043, 5.967, 16.961], ["Sc", 0.0, 7.787, 17.819], ["Al", 2.043, 3.239, 17.879], ["Al", 2.043, 0.482, 18.736], ["Al", 0.0, 5.051, 18.758], ["Al", 2.043, 6.894, 19.673], ["Sc", 0.0, 2.305, 19.677], ["Al", 0.0, 8.711, 20.575], ["Al", 2.043, 4.136, 20.603], ["Al", 2.043, 1.395, 21.502], ["Sc", 0.0, 5.97, 21.5], ["Al", 0.0, 3.223, 22.419], ["Al", 2.043, 7.796, 22.405]], "upper_crystal": {"fills_the_heights_above_A": 22.876, "vectors_A": [[-4.0866, 0.0, 0.0], [0.0, -9.1379, 0.0], [0.0, 3.6552, 1.8276]], "atoms_A": [["Sc", 4.087, 7.794, 17.85], ["Al", 2.043, 9.622, 18.764], ["Al", 2.043, 6.88, 19.678], ["Al", 4.087, 8.708, 20.592]]}}, "run_times": ["r²SCAN relaxation between two leads, in our DFT code (74 atoms): 8 s on one H200.", "r²SCAN relaxation of a bicrystal and its third vector, in our DFT code (168 atoms): 81 s on 32 vCPUs (Intel Xeon).", "r²SCAN relaxation of a bicrystal and its third vector, in our DFT code (168 atoms): 9 s on one H200.", "r²SCAN relaxation between two leads, in our DFT code (222 atoms): 16 s on one H100.", "r²SCAN transmission in our DFT code, 2 runs (106 to 318 atoms): 89 to 371 s each on one H100.", "PBEsol transmission in our DFT code, 2 runs (106 to 318 atoms): 80 to 378 s each on one H100.", "LAK transmission in our DFT code, 2 runs (106 to 318 atoms): 115 to 647 s each on one H100.", "r²SCAN transmission in our DFT code (106 atoms): 943 s on 32 vCPUs (Intel Xeon).", "PBEsol transmission in our DFT code (106 atoms): 257 s on 32 vCPUs (AMD EPYC).", "LAK transmission in our DFT code (106 atoms): 768 s on 32 vCPUs (AMD EPYC).", "r²SCAN relaxation of a bicrystal and its third vector, in our DFT code, 2 runs (56 atoms): 24 to 32 s each on 16 vCPUs (AMD EPYC).", "r²SCAN relaxation between two leads, in our DFT code (74 atoms): 240 s on 32 vCPUs (Intel Xeon)."]}